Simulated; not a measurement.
{"formula": "Ac2MnSnO6", "space_group": "C2/m", "property": "magnetic ordering temperature, exchange couplings and magnons", "method": {"name": "r²SCAN+U (U = 1.7 eV on Mn) fit to collinear orders' energies, with a classical Monte Carlo", "program": "The DFT code and UppASD 6.0.2", "known_error": "On oxides and fluorides with a U it was mostly too low, and came within a quarter of the measured ordering temperature for 7 of 9 in our first test but only 1 of 11 in a second, where it gave 0.1 to 2 times the measured one, and it was far too high for a ferromagnetic iodide."}, "notes": ["The couplings are from the energies of collinear orders, with the relaxed crystal held. 18 runs were made, in cells of up to 40 atoms. The k-meshes have 16 to 36 points.", "The magnons are from linear spin-wave theory without anisotropy.", "The Curie–Weiss temperature is much rougher than an ordering temperature, and can have the wrong sign where couplings compete.", "A coupling's neighbours are the number of such pairs that an atom of its first site has, on average.", "With the same couplings, quantum spins S would have mean-field and Curie–Weiss temperatures (S + 1)/S times as large as these classical ones.", "With a U the couplings and magnons may still be too strong. Classical spins order too low, which can hide that in the temperature.", "The values leave out spin–orbit coupling.", "The remaining notes are on the crystal's structure and ground state.", "In our tests on oxides of divalent Mn or Ni, the gap in r²SCAN with a U was mostly too narrow, by up to 1.8 eV.", "r²SCAN+U can choose the wrong magnetic order, or give one to a crystal that really has none."], "structure": {"cell": {"a": 10.119, "b": 5.797, "c": 5.882, "beta": 125.28}, "sites": [["Mn", "2a", 0, 0, 0], ["Ac", "4i", 0.2497, 0, 0.7391], ["Sn", "2d", 0, 0.5, 0.5], ["O", "4i", 0.2579, 0, 0.169], ["O", "8j", 0.0508, 0.2534, 0.3083]], "relaxed_in": "r²SCAN+U (U = 1.7 eV on Mn)", "starting_structure": "a calculated one from the Alexandria database"}, "values": {"neel_temperature_K": null, "mean_field_temperature_K": 24, "curie_weiss_temperature_K": -60, "model_keeps_the_order": true, "magnon_bandwidth_meV": 4.5, "fastest_magnon_speed_km_per_s": 2.8, "slowest_magnon_speed_km_per_s": 0.32, "mean_spins_with_what_they_induce_μB": {"Mn": 5.0}, "chief_couplings": [{"pair": "Mn–Mn", "distance_Å": 5.8, "neighbours": 2, "spins": "opposed", "J_meV": -1.75}, {"pair": "Mn–Mn", "distance_Å": 5.83, "neighbours": 4, "spins": "half opposed", "J_meV": -1.14}, {"pair": "Mn–Mn", "distance_Å": 5.85, "neighbours": 4, "spins": "half opposed", "J_meV": -1.33}, {"pair": "Mn–Mn", "distance_Å": 5.88, "neighbours": 2, "spins": "opposed", "J_meV": -1.26}, {"pair": "Mn–Mn", "distance_Å": 8.26, "neighbours": 4, "spins": "parallel", "J_meV": 0.06}, {"pair": "Mn–Mn", "distance_Å": 8.26, "neighbours": 2, "spins": "parallel", "J_meV": 0.03}]}, "ground_state": {"method": "r²SCAN+U", "program": "dft", "energy_above_hull_meV_per_atom": 0, "magnetic_order": "antiferromagnetic"}, "notes_on_the_results": {"notes": ["They are fitted to E = −Σ J e·e over pairs of unit vectors, so a positive J favours parallel spins. There are 6 couplings, out to 8.3 Å, which take in those of longer bonds. The fit misses the energies by 0.04 meV per spin, where those energies span 11 meV per spin.", "All of one atom's couplings add up to: Mn +6.32 meV. In such a sum each counts as positive where it favours this order. In the model, parallel spins lie 11 meV per spin above this order, with the structure held.", "In the model this order is stable against every small turn, so no spiral, canting or other order lies lower.", "In a classical Monte Carlo (UppASD) it orders at 11 K, against 24 K in mean field. In one direction the order has next to no stiffness, so the Monte Carlo's figure depends much on the shape of the sample that was simulated, and isn't given as a value."]}, "run_times": {"this_property": ["r²SCAN+U single point, 12 runs (spin-polarised): from 10 s (20 atoms, 36 k-points) to 68 s (40 atoms, 16 k-points) on 16 vCPUs, summing to 9.2 min.", "r²SCAN+U single point, 6 runs (20 atoms, spin-polarised): from 61 s (32 k-points) to 89 s (36 k-points) on 4 vCPUs (Intel Xeon), summing to 7.2 min.", "UppASD, classical Heisenberg Monte Carlo temperature scan with the model's ground state and spin waves (2 spins and 18 couplings per cell, supercells of some thousands of spins): 23 s on 16 vCPUs (AMD EPYC).", "Together these used 3.0 vCPU-hours."]}}